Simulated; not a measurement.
{"formula": "Ca7Ni4Sn13", "space_group": "P4/m", "property": "plasma frequency and Fermi velocity", "method": {"name": "r²SCAN", "program": "The DFT code and BoltzTraP2 26.3.1", "known_error": "In our tests on 28 metals, its plasma frequencies missed the measured ones by 13% in the median and were mostly too high, most of all in the magnets Fe and FeSn, at 1.7 and 2.6 times the measured."}, "notes": ["BoltzTraP2 interpolated the bands from 1036 irreducible k-points. The sums over the Fermi surface are at 300 K, without spin–orbit coupling. The plasma frequency is Drude's, unscreened. All electrons are taken to have one mean free path λ, which isn't calculated. Correlations that make electrons heavier are left out."], "structure": {"cell": {"a": 11.209, "c": 4.586}, "sites": [["Ca", "1a", 0, 0, 0], ["Ca", "2f", 0, 0.5, 0.5], ["Ca", "4k", 0.3299, 0.3386, 0.5], ["Ni", "4j", 0.1194, 0.7255, 0], ["Sn", "1c", 0.5, 0.5, 0], ["Sn", "4j", 0.1104, 0.2844, 0], ["Sn", "4j", 0.2134, 0.5192, 0], ["Sn", "4k", 0.076, 0.8091, 0.5]], "relaxed_in": "r²SCAN", "starting_structure": "a measured one from the Crystallography Open Database"}, "values": {"plasma_frequency_eV": 2.64, "rms_fermi_velocity_1e5_m_per_s": 3.77, "resistivity_times_mean_free_path_1e-16_ohm_m2": 28.9, "lowest_plasma_frequency_eV": 1.97, "highest_plasma_frequency_eV": 3.62, "resistivity_times_mean_free_path_along_best_axis_1e-16_ohm_m2": 16.3, "resistivity_times_mean_free_path_along_worst_axis_1e-16_ohm_m2": 47.2}, "ground_state": {"method": "r²SCAN", "program": "dft", "energy_above_hull_meV_per_atom": 1, "magnetic_order": "none"}, "notes_on_the_results": {"notes": ["The plasma frequency is 1.97 eV in the ab plane and 3.62 along c, with a root mean square of 2.64. On their own k-mesh, these sums have 0.45 states per eV and atom at the Fermi level.", "The resistivity times λ is 47.2 × 10⁻¹⁶ Ω m² in the ab plane and 16.3 along c, with a harmonic mean of 28.9."]}, "run_times": {"this_property": ["r²SCAN single point with band energies, 10 runs (24 atoms, 80 k-points): from 23 s (bands at 24 k-points) to 2.0 min (bands at 518 k-points) on 16 vCPUs (AMD EPYC), summing to 12 min.", "BoltzTraP2, band interpolation and Boltzmann transport, 5 runs (24 atoms, 11 bands): from 2 s (56 irreducible k-points) to 9 s (1,036 irreducible k-points) on 4 vCPUs (Intel Xeon), summing to 21 s.", "Together these used 3.2 vCPU-hours."]}}